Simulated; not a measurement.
{"series": "Si–H–Si → Si–Si + H on a nearby anion, in a cell of charge +1, at the vacancy that O203 leaves in a stack of SiO₂ on Si(001) (model 3), and in stacks of the same bonding, by the channel's share of Ge", "what_changes": "the channel's share of Ge", "about": "These values are gathered from the members' own records, and the series may have further members that aren't given here. A pair of members is compared in the methods that have both. The methods disagree on it if two put it in opposite orders, each by more than any stated margin, and it's otherwise too close to tell if one is within that margin. Signs are counted likewise. A percentage is null where the mean size is within the margin. Agreement between methods doesn't show that they're right.", "quantities": [{"quantity": "the barrier from the start, in eV", "methods_and_checks": [{"for": ["0%: a vacancy of O, with Si"], "about": "Plane-wave PAW DFT, with waves that fade out about a cutoff of 510 eV and end at 561, the one k-point (¼, ¼, ¼) and 0.01 eV of Gaussian smearing. A learned potential proposed each route, and r²SCAN and HSE06 each relaxed its ends and its elastic band, unless a member's note says otherwise. The other hybrids are single points on HSE06's path, and the other functionals on r²SCAN's. Each member has its own lowest route, so the partner atoms can differ, as well as what the series changes. A route has a start and an end. Each is this route's own local minimum, with the reactants or the products side by side, and their lowest form can lie well under it. Against 10 measured activation energies of H₂'s reaction with dangling bonds and of the H's loss, with zero-point terms, HSE06 was 0.35 eV off on average (16% of their size). That missed our marks, but beat predicting no change between like cases. The others' mean misses were: HISS 0.36 eV (17%), r²SCAN 0.39 eV (18%). At the Si and Ge of a channel, its barriers counted from H₂ in the gas were on average 0.33 eV too low (21%), and its energies to free an H atom 0.48 eV too high (18%). Some of the measured barriers count from H₂ dissolved in the oxide, which could move that first error by 0.1 eV (6%) either way. Those are all in Si, SiGe, SiC or SiO₂, and no other material's, passivant's or step's energy was checked. On SiO₂ on Si(001) (model 3): The disorder of so small a cell leaves a built-in field of about 0.5 V/nm in the film, in HSE06, which shifts its levels with depth."}, {"for": ["25%: a vacancy of O, with Si₀.₇₅Ge₀.₂₅"], "about": "Plane-wave PAW DFT, with waves that fade out about a cutoff of 510 eV and end at 561, the one k-point (¼, ¼, ¼) and 0.01 eV of Gaussian smearing. A learned potential proposed each route, and r²SCAN and HSE06 each relaxed its ends and its elastic band, unless a member's note says otherwise. The other hybrids are single points on HSE06's path, and the other functionals on r²SCAN's. Each member has its own lowest route, so the partner atoms can differ, as well as what the series changes. A route has a start and an end. Each is this route's own local minimum, with the reactants or the products side by side, and their lowest form can lie well under it. Against 10 measured activation energies of H₂'s reaction with dangling bonds and of the H's loss, with zero-point terms, HSE06 was 0.35 eV off on average (16% of their size). That missed our marks, but beat predicting no change between like cases. The others' mean misses were: HISS 0.36 eV (17%), r²SCAN 0.39 eV (18%). At the Si and Ge of a channel, its barriers counted from H₂ in the gas were on average 0.33 eV too low (21%), and its energies to free an H atom 0.48 eV too high (18%). Some of the measured barriers count from H₂ dissolved in the oxide, which could move that first error by 0.1 eV (6%) either way. Those are all in Si, SiGe, SiC or SiO₂, and no other material's, passivant's or step's energy was checked. On SiO₂ on strained Si₀.₇₅Ge₀.₂₅(001): The disorder of so small a cell leaves a built-in field of about 0.5 V/nm in the film, in HSE06, which shifts its levels with depth. The alloy's order has two planes of pure Si and two of half Ge in turn, which a trend with depth will follow. The three planes beside interface 2 have no Ge."}], "members": [{"member": "0%: a vacancy of O, with Si", "note": "In HSE06 the path passes a well of at least 0.69 eV, so it is more than one step, and only one of its tops was climbed. In r²SCAN the path passes a well of at least 0.77 eV, so it is more than one step, and only one of its tops was climbed.", "HSE06": 1.86, "HISS": 2.09, "r²SCAN": 1.87}, {"member": "25%: a vacancy of O, with Si₀.₇₅Ge₀.₂₅", "note": "In HSE06 the path passes a well of at least 0.59 eV, so it is more than one step, and only one of its tops was climbed. In r²SCAN the path passes a well of at least 0.78 eV, so it is more than one step, and only one of its tops was climbed.", "HSE06": 1.86, "HISS": 2.07, "r²SCAN": 1.87}], "agreement": {"margin": 0.05, "all methods": {"on_each_member's_sign": {"agree": 2, "disagree": 0}, "on_each_pair's_order": {"agree": 0, "disagree": 0, "too_close_to_tell": 1}}, "HISS against HSE06": {"on_each_member's_sign": {"agree": 2, "disagree": 0}, "on_each_pair's_order": {"agree": 0, "disagree": 0, "too_close_to_tell": 1}, "mean_difference": 0.22, "mean_absolute_difference_as_percent_of_the_mean_size": 11.8, "mean_absolute_difference_in_changes_between_members_as_percent_of_their_mean_size": null}, "r²SCAN against HSE06": {"on_each_member's_sign": {"agree": 2, "disagree": 0}, "on_each_pair's_order": {"agree": 0, "disagree": 0, "too_close_to_tell": 1}, "mean_difference": 0.01, "mean_absolute_difference_as_percent_of_the_mean_size": 0.5, "mean_absolute_difference_in_changes_between_members_as_percent_of_their_mean_size": null}}}, {"quantity": "the reverse barrier, in eV", "methods_and_checks": [{"for": ["0%: a vacancy of O, with Si"], "about": "Plane-wave PAW DFT, with waves that fade out about a cutoff of 510 eV and end at 561, the one k-point (¼, ¼, ¼) and 0.01 eV of Gaussian smearing. A learned potential proposed each route, and r²SCAN and HSE06 each relaxed its ends and its elastic band, unless a member's note says otherwise. The other hybrids are single points on HSE06's path, and the other functionals on r²SCAN's. Each member has its own lowest route, so the partner atoms can differ, as well as what the series changes. A route has a start and an end. Each is this route's own local minimum, with the reactants or the products side by side, and their lowest form can lie well under it. Against 10 measured activation energies of H₂'s reaction with dangling bonds and of the H's loss, with zero-point terms, HSE06 was 0.35 eV off on average (16% of their size). That missed our marks, but beat predicting no change between like cases. The others' mean misses were: HISS 0.36 eV (17%), r²SCAN 0.39 eV (18%). At the Si and Ge of a channel, its barriers counted from H₂ in the gas were on average 0.33 eV too low (21%), and its energies to free an H atom 0.48 eV too high (18%). Some of the measured barriers count from H₂ dissolved in the oxide, which could move that first error by 0.1 eV (6%) either way. Those are all in Si, SiGe, SiC or SiO₂, and no other material's, passivant's or step's energy was checked. On SiO₂ on Si(001) (model 3): The disorder of so small a cell leaves a built-in field of about 0.5 V/nm in the film, in HSE06, which shifts its levels with depth."}, {"for": ["25%: a vacancy of O, with Si₀.₇₅Ge₀.₂₅"], "about": "Plane-wave PAW DFT, with waves that fade out about a cutoff of 510 eV and end at 561, the one k-point (¼, ¼, ¼) and 0.01 eV of Gaussian smearing. A learned potential proposed each route, and r²SCAN and HSE06 each relaxed its ends and its elastic band, unless a member's note says otherwise. The other hybrids are single points on HSE06's path, and the other functionals on r²SCAN's. Each member has its own lowest route, so the partner atoms can differ, as well as what the series changes. A route has a start and an end. Each is this route's own local minimum, with the reactants or the products side by side, and their lowest form can lie well under it. Against 10 measured activation energies of H₂'s reaction with dangling bonds and of the H's loss, with zero-point terms, HSE06 was 0.35 eV off on average (16% of their size). That missed our marks, but beat predicting no change between like cases. The others' mean misses were: HISS 0.36 eV (17%), r²SCAN 0.39 eV (18%). At the Si and Ge of a channel, its barriers counted from H₂ in the gas were on average 0.33 eV too low (21%), and its energies to free an H atom 0.48 eV too high (18%). Some of the measured barriers count from H₂ dissolved in the oxide, which could move that first error by 0.1 eV (6%) either way. Those are all in Si, SiGe, SiC or SiO₂, and no other material's, passivant's or step's energy was checked. On SiO₂ on strained Si₀.₇₅Ge₀.₂₅(001): The disorder of so small a cell leaves a built-in field of about 0.5 V/nm in the film, in HSE06, which shifts its levels with depth. The alloy's order has two planes of pure Si and two of half Ge in turn, which a trend with depth will follow. The three planes beside interface 2 have no Ge."}], "members": [{"member": "0%: a vacancy of O, with Si", "note": "In HSE06 the path passes a well of at least 0.69 eV, so it is more than one step, and only one of its tops was climbed. In r²SCAN the path passes a well of at least 0.77 eV, so it is more than one step, and only one of its tops was climbed.", "HSE06": 1.18, "HISS": 1.31, "r²SCAN": 1.07}, {"member": "25%: a vacancy of O, with Si₀.₇₅Ge₀.₂₅", "note": "In HSE06 the path passes a well of at least 0.59 eV, so it is more than one step, and only one of its tops was climbed. In r²SCAN the path passes a well of at least 0.78 eV, so it is more than one step, and only one of its tops was climbed.", "HSE06": 1.13, "HISS": 1.26, "r²SCAN": 1.04}], "agreement": {"margin": 0.05, "all methods": {"on_each_member's_sign": {"agree": 2, "disagree": 0}, "on_each_pair's_order": {"agree": 0, "disagree": 0, "too_close_to_tell": 1}}, "HISS against HSE06": {"on_each_member's_sign": {"agree": 2, "disagree": 0}, "on_each_pair's_order": {"agree": 0, "disagree": 0, "too_close_to_tell": 1}, "mean_difference": 0.13, "mean_absolute_difference_as_percent_of_the_mean_size": 11.3, "mean_absolute_difference_in_changes_between_members_as_percent_of_their_mean_size": 0.0}, "r²SCAN against HSE06": {"on_each_member's_sign": {"agree": 2, "disagree": 0}, "on_each_pair's_order": {"agree": 0, "disagree": 0, "too_close_to_tell": 1}, "mean_difference": -0.1, "mean_absolute_difference_as_percent_of_the_mean_size": 8.7, "mean_absolute_difference_in_changes_between_members_as_percent_of_their_mean_size": 40.0}}}, {"quantity": "the reaction energy, in eV", "methods_and_checks": [{"for": ["0%: a vacancy of O, with Si"], "about": "Plane-wave PAW DFT, with waves that fade out about a cutoff of 510 eV and end at 561, the one k-point (¼, ¼, ¼) and 0.01 eV of Gaussian smearing. A learned potential proposed each route, and r²SCAN and HSE06 each relaxed its ends and its elastic band, unless a member's note says otherwise. The other hybrids are single points on HSE06's path, and the other functionals on r²SCAN's. Each member has its own lowest route, so the partner atoms can differ, as well as what the series changes. A route has a start and an end. Each is this route's own local minimum, with the reactants or the products side by side, and their lowest form can lie well under it. Against 10 measured activation energies of H₂'s reaction with dangling bonds and of the H's loss, with zero-point terms, HSE06 was 0.35 eV off on average (16% of their size). That missed our marks, but beat predicting no change between like cases. The others' mean misses were: HISS 0.36 eV (17%), r²SCAN 0.39 eV (18%). At the Si and Ge of a channel, its barriers counted from H₂ in the gas were on average 0.33 eV too low (21%), and its energies to free an H atom 0.48 eV too high (18%). Some of the measured barriers count from H₂ dissolved in the oxide, which could move that first error by 0.1 eV (6%) either way. Those are all in Si, SiGe, SiC or SiO₂, and no other material's, passivant's or step's energy was checked. On SiO₂ on Si(001) (model 3): The disorder of so small a cell leaves a built-in field of about 0.5 V/nm in the film, in HSE06, which shifts its levels with depth."}, {"for": ["25%: a vacancy of O, with Si₀.₇₅Ge₀.₂₅"], "about": "Plane-wave PAW DFT, with waves that fade out about a cutoff of 510 eV and end at 561, the one k-point (¼, ¼, ¼) and 0.01 eV of Gaussian smearing. A learned potential proposed each route, and r²SCAN and HSE06 each relaxed its ends and its elastic band, unless a member's note says otherwise. The other hybrids are single points on HSE06's path, and the other functionals on r²SCAN's. Each member has its own lowest route, so the partner atoms can differ, as well as what the series changes. A route has a start and an end. Each is this route's own local minimum, with the reactants or the products side by side, and their lowest form can lie well under it. Against 10 measured activation energies of H₂'s reaction with dangling bonds and of the H's loss, with zero-point terms, HSE06 was 0.35 eV off on average (16% of their size). That missed our marks, but beat predicting no change between like cases. The others' mean misses were: HISS 0.36 eV (17%), r²SCAN 0.39 eV (18%). At the Si and Ge of a channel, its barriers counted from H₂ in the gas were on average 0.33 eV too low (21%), and its energies to free an H atom 0.48 eV too high (18%). Some of the measured barriers count from H₂ dissolved in the oxide, which could move that first error by 0.1 eV (6%) either way. Those are all in Si, SiGe, SiC or SiO₂, and no other material's, passivant's or step's energy was checked. On SiO₂ on strained Si₀.₇₅Ge₀.₂₅(001): The disorder of so small a cell leaves a built-in field of about 0.5 V/nm in the film, in HSE06, which shifts its levels with depth. The alloy's order has two planes of pure Si and two of half Ge in turn, which a trend with depth will follow. The three planes beside interface 2 have no Ge."}], "members": [{"member": "0%: a vacancy of O, with Si", "note": "In HSE06 the path passes a well of at least 0.69 eV, so it is more than one step, and only one of its tops was climbed. In r²SCAN the path passes a well of at least 0.77 eV, so it is more than one step, and only one of its tops was climbed.", "HSE06": 0.68, "HISS": 0.78, "r²SCAN": 0.8}, {"member": "25%: a vacancy of O, with Si₀.₇₅Ge₀.₂₅", "note": "In HSE06 the path passes a well of at least 0.59 eV, so it is more than one step, and only one of its tops was climbed. In r²SCAN the path passes a well of at least 0.78 eV, so it is more than one step, and only one of its tops was climbed.", "HSE06": 0.72, "HISS": 0.82, "r²SCAN": 0.83}], "agreement": {"margin": 0.05, "all methods": {"on_each_member's_sign": {"agree": 2, "disagree": 0}, "on_each_pair's_order": {"agree": 0, "disagree": 0, "too_close_to_tell": 1}}, "HISS against HSE06": {"on_each_member's_sign": {"agree": 2, "disagree": 0}, "on_each_pair's_order": {"agree": 0, "disagree": 0, "too_close_to_tell": 1}, "mean_difference": 0.1, "mean_absolute_difference_as_percent_of_the_mean_size": 14.3, "mean_absolute_difference_in_changes_between_members_as_percent_of_their_mean_size": null}, "r²SCAN against HSE06": {"on_each_member's_sign": {"agree": 2, "disagree": 0}, "on_each_pair's_order": {"agree": 0, "disagree": 0, "too_close_to_tell": 1}, "mean_difference": 0.115, "mean_absolute_difference_as_percent_of_the_mean_size": 16.4, "mean_absolute_difference_in_changes_between_members_as_percent_of_their_mean_size": null}}}]}